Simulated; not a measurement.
{"film": "amorphous In–Ga–Zn oxide (In:Ga:Zn = 10:1:1)", "defect": "two H in an oxygen vacancy", "series": "Pairs of H in oxygen vacancies in amorphous In–Ga–Zn oxide (In:Ga:Zn = 10:1:1), from site to site", "method": "Plane-wave PAW DFT in our DFT code, at the one k-point (¼, ¼, ¼) and at the film's own fixed lattice. r²SCAN found the structures, with the middle of a smooth cutoff at 330 eV in the searches and then at 540 eV. HSE06, DD-PBE0 and HISS are single points at those structures, at 510 eV. DD-PBE0 has 1/ε∞ = 0.25 of exact exchange, by the film's calculated ε∞, and HISS is a double range-separated hybrid. An even number of electrons was relaxed without spin, and then tested for a lower magnetic state in r²SCAN, but in the hybrids only at saddles with a narrow gap. \"HSE06, relaxed\" is no single point, but has each structure converged again in HSE06. At each charge DFT relaxed starting structures about the site, and for a full shell that stayed there a learned potential proposed more. The lowest form at the site was taken, which needn't be the lowest in the cell. Where hops were searched, it then settled, step by step, into any lower minimum that it reaches with its electrons kept, either over less than 0.2 eV or, if that minimum is no hop away, by a way no higher than its lowest hop. Values are for the settled form unless they say otherwise. At charge 0 only forms with both H on metals were searched, and others may lie lower. At +2, which was searched less widely, the pair is H₂, or one H on metal with a hydroxyl near it. A formation energy has the Fermi level at the conduction edge, counts O from ½O₂ and H from ½H₂ at rest, and has Kumagai and Oba's correction for a charge's images. A level (q/q′) is the Fermi level at which those charges tie. Levels are counted from the same method's conduction edge in the perfect cell, with its atoms at rest, so a negative one is in the gap and a positive one in the band. That edge is at Γ, from a 2×2×2 mesh. Electrons that spread over more than a quarter of the atoms are the band's, and give no value. Atoms' shares and charges, lengths and harmonic wavenumbers are r²SCAN's. A free energy adds the ideal gas and three modes for each atom that comes or goes, and no other change in the film's vibrations or edges. To see whether the glass itself had relaxed, each full shell's form was undone, with any missing O put back in the best of up to 25 holes. A form one hop away wasn't, and may include such a gain. It's the end of one of the lowest few hops, and others may end lower. In, Ga and Zn count as bonded to O within 2.65, 2.35 and 2.5 Å, and to H within 2.45, 2.2 and 2.25. A bond to O is broken or made if it passes that by 0.15 Å on both sides. Coordinates are in Å from the O, the vacant site, the H or the middle of two H.", "film's_making": "The film is modelled by 7 cubic, periodic and stoichiometric cells of 177 atoms, with no surface and no hydrogen of their own. A learned potential cooled each from a melt, at 30 K/ps from 1,900 to 700 K, at no pressure. Most compositions were cooled more slowly, but those like this one then tend to crystallise. 1 more of this film's cells was dropped for beginning to crystallise. r²SCAN relaxed the cells to zero pressure, though a cube keeps a shear stress of about 1 GPa, and aged them: it put a vacancy (neutral, and +2) or a proton at each O, or a hydride beside each metal atom, relaxed, undid that and relaxed again, and kept any form that was over 0.04 eV lower with no O–O or metal–metal bond. A wider search can still find lower ones. A sputtered or ALD film isn't made so, and its structure may differ.", "known_errors": "At 34 sites r²SCAN's search was repeated with twice the effort and another seed. Of their 60 forms, 49 kept their energy within 0.05 eV. Seven came out lower, by up to 0.4 eV (about 30% of r²SCAN's gap), and four higher, by up to 0.75. Forms in five compositions were relaxed again in cells eight times as large, in r²SCAN at the lower cutoff and with no new search. Some bare vacancies then gave their electrons to the band, and fell by 0.4 to 1.5 eV (30% of r²SCAN's gap or more), so the small cell can hold forms that a film wouldn't. They were all three neutral ones whose filled level lay within 0.3 eV of the conduction edge, three of 13 from there to 0.7, and seven of nine at +1 within 0.6, but none of 13 deeper forms. With electrons kept at the defect, 39 levels moved by 0.05 eV (root mean square; 4% of that gap), and 81 formation energies by 0.06, but 20 others, in which more than five atoms move over 0.5 Å, by 0.18 (15%). At the same structures, 16 r²SCAN levels differed in VASP by 0.04 eV, and 40 formation energies by 0.07 (root mean squares; 3 and 5% of the gap). From each method's conduction edge, 29 levels lay on average 0.57 eV higher in r²SCAN than in the RPA with G₀W₀'s edge, and 0.40 higher in HSE06 (19 and 14% of G₀W₀'s gap). DD-PBE0's and HISS's differed from the RPA's by 2 and 5% of it (root mean squares), though their gaps are 17% wider.", "lab_check": "We found no measured thermodynamic level or formation energy of this defect in an amorphous film, so those and their trends with composition are unchecked. HSE06's gap of amorphous InGaZnO₄ is 21% under measured ones, and DD-PBE0's and HISS's are 8 to 9% over.", "cell": {"atoms": "In60 Ga6 Zn6 O105", "side_Å": 13.36, "film's_density_g/cm³": 6.57}, "site": "cell 4, site 117 (In3), an O that was chosen at random, apart from its cell's others", "that_O_in_the_perfect_film": {"its_metals_(and_how_many_O_each_has)": "In at 2.01 Å (4 O), In at 2.12 Å (6 O), In at 2.14 Å (5 O)", "Bader_charge_e": -1.28, "electron's_potential_energy_over_the_mean_at_O_eV": 0.16, "atoms_within_3.5_Å_xyz": "O 0.00 0.00 0.00; In -1.24 1.40 0.75; In 1.10 -1.47 1.06; In 1.40 0.67 -1.48; O 2.19 -1.21 -0.85; O 2.15 2.01 -0.03; O -2.26 1.62 -1.00; In -1.89 0.04 -2.29; O -0.02 0.57 -2.96; O 0.19 -3.02 -0.52; O -0.54 -1.94 2.40; O -2.42 0.50 2.13; O -0.20 2.99 1.56; O -2.55 -1.73 -1.60"}, "cell's_gap_eV": {"r²SCAN": 1.03, "HSE06": 2.08, "DD-PBE0": 2.76, "HISS": 2.98, "HSE06, relaxed": 2.14}, "calculated_static_permittivity_in_the_correction": 14.6, "charges": [{"charge": "+2", "starting_structures": "31", "hydrogen_is": "one H on metal and a hydroxyl", "hydrogen": [{"nearest_O_Å": 2.485, "its_metals": "In at 1.77 Å (3 O), In at 2.04 Å (5 O)", "other_H_Å": 4.276, "Bader_charge_e": -0.43}, {"nearest_O_Å": 0.968, "next_O_Å": 2.53, "between_those_O_Å": 3.5, "nearest_O's_metals": "In at 2.12 Å (6 O), In at 2.20 Å (5 O)", "other_H_Å": 4.276, "Bader_charge_e": 0.59}], "from_the_chosen_site_Å": 2.04, "film's_change": {"furthest_move": "In by 0.66 Å", "move_over_0.5_Å": "1 In", "bonds_broken": "1 In–O", "bonds_made": "2 In–O"}, "atoms_within_3.5_Å_xyz": "In -0.67 -0.77 1.07; O -1.70 -0.33 -0.63; O 0.19 0.96 1.81; H 0.59 -1.95 0.65; H -0.59 1.95 -0.65; O 2.50 0.02 0.19; In 1.87 -1.21 -1.37; Ga 1.97 1.39 1.33; O -0.26 2.86 -0.58; O 0.32 -1.51 -2.61; In -1.69 -1.85 -2.08; O 1.26 1.62 -2.75; O -1.98 -1.53 2.39", "H's_wavenumbers_cm⁻¹": [3707, 1704, 875, 695, 569, 466], "formation_energy_eV": {"r²SCAN": 1.05, "HSE06": 1.19, "DD-PBE0": 1.79, "HISS": 2.16, "HSE06, relaxed": 1.27}, "of_which_the_images'_correction_in_r²SCAN_eV": 0.34, "to_add_for_a_free_energy_eV": {"for its O, against 0.2 bar of O₂": {"100 °C": -0.39}, "for its H, against 0.05 bar of H₂": {"100 °C": 0.72}, "note": "Those two gases can't be in equilibrium together. In H₂, water sets a far lower potential for O, which wasn't calculated."}}, {"charge": "+1", "starting_structures": "2, of which 1 trapped their charge elsewhere in the film and 1 gave electrons to the conduction band", "no_form": "r²SCAN found none here, and the hybrids weren't tried."}, {"charge": "0", "starting_structures": "39", "hydrogen_is": "two H on metals", "hydrogen": [{"nearest_O_Å": 2.693, "its_metals": "In at 1.84 Å (5 O), In at 2.01 Å (3 O)", "other_H_Å": 2.419, "Bader_charge_e": -0.45}, {"nearest_O_Å": 2.507, "its_metals": "In at 1.85 Å (3 O), In at 1.95 Å (4 O)", "other_H_Å": 2.419, "Bader_charge_e": -0.47}], "from_the_chosen_site_Å": 0.57, "film's_change": {"furthest_move": "O by 0.44 Å"}, "atoms_within_3.5_Å_xyz": "H 0.35 0.02 1.16; H -0.35 -0.02 -1.16; In -1.15 0.96 0.20; In 1.01 -1.65 0.72; In 1.21 0.56 -2.17; O 1.93 -1.24 -1.24; O 1.91 1.80 -0.59; O -0.39 2.75 0.98; O -2.56 0.16 1.45; O -0.82 -2.32 1.78; O -2.38 1.43 -1.43; O 0.04 -3.12 -0.99; Ga 1.38 3.17 0.52", "H's_wavenumbers_cm⁻¹": [1574, 1366, 1038, 824, 732, 642], "formation_energy_eV": {"r²SCAN": 3.67, "HSE06": 3.6, "DD-PBE0": 3.6, "HISS": 3.92, "HSE06, relaxed": 3.6}, "a_lower_form_one_hop_away": {"hop": "from two H on metals to one H on metal and a hydroxyl", "barrier_in_r²SCAN_eV": 1.01, "formation_energy_eV": {"r²SCAN": 3.3, "HSE06": 3.23, "DD-PBE0": 3.25, "HISS": 3.8}}, "to_add_for_a_free_energy_eV": {"for its O, against 0.2 bar of O₂": {"100 °C": -0.39}, "for its H, against 0.05 bar of H₂": {"100 °C": 0.61, "250 °C": 0.86}, "note": "Those two gases can't be in equilibrium together. In H₂, water sets a far lower potential for O, which wasn't calculated."}}], "level_(+2/0)_from_the_conduction_edge_eV": {"r²SCAN": 1.31, "HSE06": 1.21, "DD-PBE0": 0.9, "HISS": 0.88, "HSE06, relaxed": 1.16}, "that_level_with_the_lower_forms_one_hop_away_eV": {"r²SCAN": 1.13, "HSE06": 1.02, "DD-PBE0": 0.73, "HISS": 0.82}, "stable_charge_at_the_conduction_edge,_before_any_hop": {"r²SCAN": "+2", "HSE06": "+2", "DD-PBE0": "+2", "HISS": "+2", "HSE06, relaxed": "+2"}, "those_methods_agree_on_it": true, "formation_energy_of_this_site's_vacancy_with_no_H,_before_any_settling_elsewhere,_by_charge_eV": {"+2": {"r²SCAN": 2.65, "HSE06": 2.88, "DD-PBE0": 3.51, "HISS": 4.11, "HSE06, relaxed": 2.95}, "0": {"r²SCAN": 2.77, "HSE06": 2.6, "DD-PBE0": 2.62, "HISS": 3.07, "HSE06, relaxed": 2.59}}, "energy_of_filling_it_from_H₂,_for_each_H,_with_electrons_at_the_conduction_edge_eV": {"from charge 0 to 0": {"r²SCAN": 0.45, "HSE06": 0.5, "DD-PBE0": 0.49, "HISS": 0.42, "HSE06, relaxed": 0.5}, "from charge +2 to 0": {"r²SCAN": 0.51, "HSE06": 0.36, "DD-PBE0": 0.05, "HISS": -0.1, "HSE06, relaxed": 0.32}}, "note_on_the_runs": "A run of rough relaxations has up to four, with the time of all and the steps of the longest.", "run_times": ["rough r²SCAN relaxations of a search, in our DFT code, 22 runs (177 to 178 atoms): 78 to 473 s each on 8 vCPUs (AMD EPYC).", "relaxations with a learned potential, and not DFT, 2 runs (178 atoms): 7 to 8 s each on one shared H100.", "r²SCAN relaxation and single point, in our DFT code, 2 runs (178 atoms): 197 to 199 s each on 8 vCPUs (AMD EPYC).", "single points in HSE06, DD-PBE0, HISS, with the search for lower states, in our DFT code, 3 runs (177 to 178 atoms): 39 to 42 s each on one H200.", "HSE06 relaxation and single point, in our DFT code, 3 runs (177 to 178 atoms): 22 to 24 s each on one H200.", "r²SCAN force constants by finite differences, in our DFT code, 3 runs (177 to 178 atoms): 302 to 603 s each on 8 vCPUs (AMD EPYC).", "the molecule O₂ in each method, in our DFT code (2 atoms): 82 s on one H200.", "the molecule H₂ in each method, in our DFT code (2 atoms): 65 s on one H200.", "rough r²SCAN relaxations of a search, in our DFT code (177 atoms): 9 s on one H200.", "r²SCAN relaxation and single point, in our DFT code (177 atoms): 12 s on one H200.", "single points in r²SCAN, HSE06, DD-PBE0, HISS, with the search for lower states, in our DFT code (177 atoms): 141 s on one H200.", "single points in HSE06, with the search for lower states, in our DFT code (177 atoms): 43 s on one H200."]}